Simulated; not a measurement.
{"material": "amorphous Ga₆Se₉₄", "family": "selector and phase-change alloys", "design": {"base": "Se", "second": "Ga", "second_percent": 6, "third": null, "third_percent": 0, "fourth": null, "fourth_percent": 0}, "nominal_atomic_percent": {"Ga": 6.0, "Se": 94.0}, "method": "One cell of this glass, which learned potentials quenched from the melt and DFT then relaxed. One cell's values scatter about the glass's. The melts were cooled under a load, which was chosen to bring six trial glasses near their measured densities. So fast a quench leaves more disorder than a real glass has, and the composition may really crystallise or unmix. VASP then calculated the cells in r²SCAN+rVV10 at one k-point, without spin. A cell counts as relaxed if no force is over 0.15 eV/Å. A learned potential proposes how the ions follow a strain or a field, and directions in which it slides are pinned. That can leave one cell's modulus a fifth too high. The moduli are Voigt's averages, an upper bound. Neighbours are counted within 0.4 Å of the sum of their covalent radii but not across four-membered rings, and their means are over the atoms. The mean bond length averages each kind of bond's median. The formation energy is from the elements' crystals and molecules, whose runs had their own cutoff and k-meshes, with no correction. The electrons' responses are plain r²SCAN's. The spectrum is of independent electrons on a finer mesh, with the empty bands raised by HSE06's shift. Tauc's line is fitted where α is 100,000 to 400,000 per cm. The index is at 1550 nm, from that spectrum alone. The index leaves out the defects' absorption, below the Tauc gap or under 0.25 eV in r²SCAN. A nearly gapless cell's index can be a fifth from the others'.", "check_against_measurements": {"summary": "Against measurements on chalcogenide films and glasses, this method's mean error, and its root-mean-square error in a change, were: density 3% low and 4% (32 cases, and 1 with no value); Young's modulus 14% low and 20% (32 cases); index 7% high and 11% (18 cases); dielectric constant κ 4% high and 24% (8 cases, and 2 with no value); Tauc gap 22% low and 29% (27 cases). Over amorphous materials of all sorts, they were 1% high and 2% for 50 bond lengths, and 1% high and 13% for 53 coordination numbers. Between like materials the Tauc gap did no better than predicting no change. There were too few cases to judge dielectric constant κ. No formation energy or thermal conductivity was compared.", "properties": {"density": {"bar": "met", "least_change_taken_as_resolved": "10%"}, "Young's modulus": {"bar": "missed, with an error in a change of 20%, against a bar of 13% and 44% for predicting no change", "least_change_taken_as_resolved": "22%"}, "refractive index": {"bar": "missed, with an error in a change of 11%, against a bar of 3.5% and 22% for predicting no change", "least_change_taken_as_resolved": "13%"}, "mean bond length": {"bar": "missed, with an error in a change of 2.7% among films, against a bar of 2% and 22% for predicting no change", "least_change_taken_as_resolved": "4%"}, "mean coordination number": {"bar": "missed, with an error in a change of 13% (15% among films), against a bar of 10% and 69% for predicting no change", "least_change_taken_as_resolved": "17%"}}, "failed": {"Tauc gap, between like materials": "an error in a change of 29%, against a bar of 9% and 24% for predicting no change"}}, "atoms_in_the_cell": {"Ga": 6, "Se": 94}, "density_g_per_cm3": 4.298, "youngs_modulus_gpa": 14.28, "mean_coordination": 2.18, "mean_bond_length_angstrom": 2.376, "formation_energy_ev_per_atom": -0.0, "refractive_index": 2.694, "tauc_gap_ev": 1.413, "bulk_modulus_gpa": 11.499, "shear_modulus_gpa": 5.522, "hse06_gap_between_levels_at_gamma_ev": 0.263, "failures": ["It gave no response to a field. Its gap in r²SCAN is under 0.25 eV, which is too narrow for a finite field."], "structure_from_the_learned_potential": {"cubic_cell_side_angstrom": 14.454, "positions_angstrom": {"Ga": [[9.599, 1.01, 3.825], [13.738, 5.448, 5.935], [7.893, 0.269, 13.788], [14.146, 7.028, 2.29], [10.456, 4.366, 4.349], [13.454, 3.399, 2.979]], "Se": [[11.413, 6.949, 8.612], [3.205, 1.442, 5.803], [12.156, 11.36, 0.947], [11.334, 4.482, 12.191], [0.216, 2.596, 1.02], [3.412, 14.362, 9.262], [11.801, 7.575, 10.844], [8.776, 13.277, 4.527], [8.176, 5.84, 13.451], [4.856, 3.795, 4.158], [10.068, 13.947, 13.15], [14.066, 12.013, 13.054], [0.048, 3.16, 6.522], [4.169, 12.107, 4.611], [8.398, 10.853, 2.186], [2.38, 9.555, 13.389], [3.744, 13.662, 2.958], [10.492, 5.862, 13.876], [11.95, 12.288, 8.522], [9.047, 6.725, 8.695], [7.658, 7.792, 12.231], [1.861, 6.757, 11.926], [11.374, 2.34, 13.271], [3.547, 5.416, 5.265], [6.603, 14.019, 4.993], [2.497, 0.58, 14.149], [2.951, 12.821, 13.531], [1.015, 4.922, 10.707], [8.43, 11.282, 7.266], [11.807, 0.397, 2.863], [9.659, 11.63, 13.416], [13.011, 0.196, 11.003], [0.964, 4.623, 0.076], [0.403, 13.279, 11.137], [6.423, 14.082, 7.346], [12.123, 8.096, 3.03], [2.063, 0.567, 3.984], [1.835, 5.355, 8.562], [1.449, 9.565, 5.785], [6.891, 0.147, 1.49], [3.866, 8.327, 8.397], [13.715, 2.257, 8.653], [12.17, 12.875, 4.148], [5.561, 8.141, 6.803], [5.235, 12.482, 13.954], [5.216, 3.897, 0.504], [10.121, 10.043, 6.338], [13.805, 10.27, 6.437], [4.727, 3.65, 10.005], [8.072, 2.638, 11.147], [11.281, 3.781, 2.212], [3.448, 1.919, 12.43], [3.716, 3.249, 2.158], [0.319, 6.868, 7.576], [4.671, 10.797, 10.86], [8.814, 4.676, 7.484], [9.681, 10.71, 11.263], [11.583, 2.981, 9.147], [8.367, 5.444, 3.753], [2.111, 14.37, 7.391], [1.976, 7.806, 2.291], [11.885, 9.928, 10.828], [8.587, 9.038, 0.773], [13.655, 6.141, 0.108], [13.546, 1.545, 13.012], [6.814, 11.572, 10.329], [6.786, 4.535, 10.687], [7.071, 1.818, 7.825], [8.209, 2.65, 13.518], [3.53, 10.63, 8.823], [11.328, 14.248, 7.252], [7.27, 5.094, 5.805], [6.227, 13.79, 12.274], [6.617, 9.092, 13.846], [13.653, 11.788, 2.694], [1.998, 11.122, 4.106], [8.846, 8.518, 4.951], [0.426, 5.187, 3.778], [4.359, 7.568, 4.835], [2.212, 1.632, 10.499], [11.908, 8.983, 0.852], [11.543, 6.174, 5.556], [2.115, 9.908, 1.285], [13.454, 1.77, 4.767], [4.181, 6.399, 12.196], [0.177, 9.837, 12.542], [10.284, 0.947, 8.961], [7.254, 9.894, 4.027], [7.545, 9.771, 8.89], [5.139, 3.153, 7.737], [10.018, 2.434, 5.684], [8.026, 2.043, 2.313], [14.183, 11.798, 8.303], [4.696, 6.16, 0.01]]}}, "structure_relaxed_by_dft": {"cubic_cell_side_angstrom": 14.469, "positions_angstrom": {"Ga": [[9.508, 1.229, 3.515], [13.705, 5.575, 6.061], [7.665, 0.661, 13.631], [14.455, 7.181, 2.3], [10.425, 5.074, 4.263], [13.2, 3.81, 2.958]], "Se": [[11.328, 7.416, 8.668], [3.044, 1.493, 6.261], [11.757, 11.541, 0.566], [11.619, 4.402, 12.235], [0.056, 2.678, 1.226], [3.457, 14.353, 9.625], [11.544, 7.609, 11.027], [8.757, 13.558, 4.346], [8.383, 6.021, 13.158], [4.755, 3.619, 4.346], [9.762, 13.994, 13.125], [14.397, 11.49, 12.811], [13.84, 3.252, 6.817], [3.19, 12.174, 4.413], [8.407, 10.834, 2.172], [2.935, 9.457, 13.307], [2.77, 14.07, 3.188], [10.691, 5.982, 13.694], [12.442, 11.759, 8.966], [9.0, 6.985, 8.637], [7.936, 8.056, 12.009], [1.831, 6.493, 11.831], [11.315, 2.376, 13.486], [3.627, 5.287, 5.566], [6.488, 14.146, 4.722], [2.469, 0.611, 14.449], [3.073, 12.913, 13.759], [0.623, 4.725, 10.885], [8.696, 11.591, 7.029], [11.547, 0.859, 2.259], [8.964, 11.794, 13.37], [12.989, 14.438, 11.444], [0.923, 4.594, 0.066], [0.671, 13.44, 11.614], [6.138, 13.65, 6.976], [12.673, 8.722, 2.895], [1.47, 1.015, 4.622], [1.429, 4.64, 8.669], [1.317, 9.192, 5.451], [6.711, 0.539, 1.361], [4.359, 7.947, 8.717], [13.206, 1.572, 9.597], [12.635, 13.549, 3.406], [5.922, 7.821, 6.98], [5.412, 12.734, 13.845], [5.056, 3.691, 0.628], [10.356, 10.3, 6.105], [13.844, 9.355, 6.715], [4.863, 3.428, 9.852], [8.295, 3.101, 10.973], [11.17, 4.535, 2.107], [3.166, 2.101, 12.742], [3.509, 3.319, 2.363], [0.561, 6.678, 7.744], [5.009, 10.845, 10.884], [9.199, 4.784, 7.749], [9.631, 10.933, 11.279], [10.992, 1.763, 9.198], [8.136, 5.741, 4.111], [2.161, 14.225, 7.758], [2.321, 7.77, 2.207], [11.759, 9.856, 11.615], [8.628, 8.926, 0.875], [13.817, 6.292, 0.148], [13.468, 1.438, 13.542], [6.87, 12.055, 10.076], [6.712, 4.741, 10.524], [7.154, 0.919, 8.189], [8.2, 2.993, 13.347], [3.772, 10.21, 9.0], [12.675, 13.489, 7.253], [7.553, 4.576, 6.114], [6.027, 14.192, 12.086], [6.843, 9.132, 13.765], [13.645, 12.575, 1.57], [1.13, 10.997, 3.96], [8.928, 8.638, 5.008], [0.39, 5.305, 3.881], [4.574, 7.378, 5.089], [2.079, 1.612, 10.723], [12.334, 9.273, 0.609], [11.643, 6.668, 5.59], [2.268, 9.816, 1.082], [12.654, 2.277, 4.987], [4.091, 5.765, 12.057], [0.96, 9.593, 11.964], [10.652, 14.456, 7.413], [7.282, 9.967, 4.076], [7.866, 10.214, 8.771], [5.651, 2.706, 7.784], [10.315, 2.808, 5.376], [7.903, 2.423, 2.229], [14.432, 10.664, 8.663], [4.815, 5.893, 14.276]]}}, "run_times": ["melt and quench on a learned NEP in LAMMPS, and an anneal on PET-MAD-S 1.6, 6 runs (100 atoms): 1,011 to 1,197 s each on 4 vCPUs (AMD EPYC).", "r²SCAN+rVV10 relaxation in VASP, 6 runs (100 atoms): 863 to 2,069 s each on 16 vCPUs (AMD EPYC, Intel Xeon).", "r²SCAN response to a field in VASP (100 atoms): 3,901 s on 16 vCPUs (AMD EPYC).", "r²SCAN+rVV10 force constants in VASP (100 atoms): 743 s on 16 vCPUs (AMD EPYC).", "r²SCAN+rVV10 elastic constants in VASP, 6 runs (100 atoms): 578 to 1,850 s each on 16 vCPUs (AMD EPYC).", "HSE06 levels in VASP, 4 runs (100 atoms): 226 to 274 s each on 16 vCPUs (AMD EPYC).", "r²SCAN optical spectrum in VASP, 4 runs (100 atoms): 288 to 1,794 s each on 16 vCPUs (AMD EPYC).", "r²SCAN response to a field in VASP, with no result, 3 runs: 53 to 182 s each on 16 vCPUs (AMD EPYC)."]}